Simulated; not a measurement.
{"formula": "YAsP4", "space_group": "P2_1/m", "property": "electronic permittivity and Born charges", "method": {"name": "HSE06 perturbation theory, with the ions held, on the structure from r²SCAN", "program": "dft", "known_error": "In our tests of HSE06 on 19 crystals without moments, the electronic permittivity was typically 2% from the measured one, and at worst 35% too low."}, "notes": ["The indices and the reflectance, at normal incidence, hold well below the gap and above the vibrations, and the polarisability is by Clausius and Mossotti's relation. A single permittivity is a mean over directions, and the single index and the reflectance follow from the mean electronic permittivity. The principal indices are listed lowest first, and the birefringence is their spread.", "Tensors have x along a and y in the plane of a and b, and a Born tensor is that of the atom at its site's listed position, with a row for each direction of the field. An element's sites are numbered in the structure's order.", "The structure's stability wasn't tested in HSE06."], "caution": "Some of these results are doubtful; see the notes after them.", "structure": {"cell": {"a": 5.004, "b": 9.553, "c": 5.418, "beta": 101.84}, "sites": [["Y", "2e", 0.014, 0.25, 0.1562], ["As", "2e", 0.7368, 0.25, 0.6109], ["P", "4f", 0.2887, 0.0255, 0.9042], ["P", "4f", 0.3827, 0.0886, 0.5481]], "relaxed_in": "r²SCAN", "starting_structure": "a calculated one, made by putting other elements into a structure from the Materials Project or the Crystallography Open Database and relaxing it with the learned potential PET-OMat"}, "values": {"electronic_permittivity": 10.9, "refractive_index": 3.3, "principal_refractive_indices": [3.214, 3.285, 3.394], "birefringence": 0.181, "reflectance_below_the_gap": 0.286, "electronic_polarisability_Å3_per_formula_unit": 23.2, "electronic_permittivity_tensor": [[10.9, 0, -0.6], [0, 10.8, 0], [-0.6, 0, 10.9]], "born_charges_e": [{"site": "Y", "mean": 2.64, "tensor": [[3.08, 0, 0.19], [0, 2.54, 0], [0.18, 0, 2.32]]}, {"site": "As", "mean": -0.71, "tensor": [[-0.76, 0, 0.02], [0, -0.54, 0], [0.43, 0, -0.82]]}, {"site": "P1", "mean": -1.09, "tensor": [[-0.93, -0.22, 0.51], [-0.11, -1.39, -0.3], [0.3, -0.13, -0.96]]}, {"site": "P2", "mean": 0.12, "tensor": [[-0.23, 0.42, -0.62], [0.42, 0.39, 0.25], [-0.6, 0.11, 0.21]]}]}, "ground_state": {"method": "r²SCAN", "program": "dft", "energy_above_hull_meV_per_atom": 15, "magnetic_order": "none"}, "notes_on_the_results": {"notes": ["Where the gap without exact exchange is narrow or closed, as it is here, HSE06's electronic permittivity can be far off.", "The remaining notes are on the crystal's structure and ground state.", "In r²SCAN, a gap as narrow as this crystal's is often half the real one, or less."]}, "run_times": {"this_property": ["HSE06 single point (12 atoms, 40 k-points): 31 s on 16 vCPUs (Intel Xeon).", "HSE06 DFPT permittivity and Born charges with their ground state (12 atoms, 40 k-points, 48-point k-mesh for the field's response in a reduced basis, 600-point k-mesh for the sum of the electric susceptibility, 3×3×3 k-mesh for the exact exchange in that response): 20 min on 32 vCPUs (AMD EPYC).", "Together these used 11 vCPU-hours."]}}